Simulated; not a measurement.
{"material": "amorphous Ta₈₉Nb₁₁ oxide", "family": "optical oxide films and glasses", "design": {"base": "Ta", "second": "Nb", "second_percent": 11, "third": null, "third_percent": 0, "fourth": null, "fourth_percent": 0}, "nominal_atomic_percent": {"Nb": 3.14, "O": 71.43, "Ta": 25.43}, "method": "One cell of this glass, which learned potentials quenched from the melt and DFT then relaxed. One cell's values scatter about the glass's. Springs kept the hot anions from pairing. So fast a quench leaves more disorder than a real glass has, and the composition may really crystallise or unmix. VASP then calculated the cells in r²SCAN+rVV10 at one k-point, without spin. A cell counts as relaxed if no force is over 0.15 eV/Å. A learned potential proposes how the ions follow a strain or a field, and directions in which it slides are pinned. That can leave one cell's modulus a fifth too high. The moduli are Voigt's averages, an upper bound. Neighbours are counted within 1.32 times the cation's usual distance to its three nearest anions, and their means are over the cations. The mean bond length averages each kind of bond's median. The formation energy is from the elements' crystals and molecules, whose runs had their own cutoff and k-meshes, with no correction. The electrons' responses are plain r²SCAN's. The spectrum is of independent electrons on a finer mesh, with the empty bands raised by HSE06's shift. Tauc's line is fitted where α is 30,000 to 200,000 per cm, and no gap is given where it ends well below the cells' lowest transitions. The index is at 633 nm, from ε∞ in a finite field, with that spectrum's dispersion.", "check_against_measurements": {"summary": "Against measurements on dense films and bulk glasses of oxides and oxynitrides, this method's mean error, and its root-mean-square error in a change, were: density 1% low and 5% (45 cases); Young's modulus 18% low and 21% (29 cases); index 1% high and 3% (34 cases); dielectric constant κ 3% low and 37% (76 cases); Tauc gap 13% low and 23% (31 cases, and 1 with no value). Over amorphous materials of all sorts, they were 1% high and 2% for 50 bond lengths, and 1% high and 13% for 53 coordination numbers. No formation energy or thermal conductivity was compared.", "properties": {"density": {"bar": "met", "least_change_taken_as_resolved": "12%"}, "Young's modulus": {"bar": "missed, with an error in a change of 21% (23% among films), against a bar of 11% and 64% for predicting no change", "least_change_taken_as_resolved": "26%"}, "refractive index": {"bar": "missed, with an error in a change of 4.1% among films, against a bar of 3.5% and 19% for predicting no change", "least_change_taken_as_resolved": "7%"}, "dielectric constant κ": {"bar": "missed, with an error in a change of 37% (45% among films), against a bar of 15% and 90% for predicting no change", "least_change_taken_as_resolved": "57%"}, "Tauc gap": {"bar": "missed, with an error in a change of 23%, against a bar of 9% and 39% for predicting no change", "least_change_taken_as_resolved": "26%"}, "mean bond length": {"bar": "missed, with an error in a change of 2.7% among films, against a bar of 2% and 22% for predicting no change", "least_change_taken_as_resolved": "4%"}, "mean coordination number": {"bar": "missed, with an error in a change of 13% (15% among films), against a bar of 10% and 69% for predicting no change", "least_change_taken_as_resolved": "17%"}}}, "atoms_in_the_cell": {"Nb": 3, "O": 70, "Ta": 25}, "density_g_per_cm3": 6.955, "youngs_modulus_gpa": 85.484, "mean_coordination": 5.571, "mean_bond_length_angstrom": 1.959, "formation_energy_ev_per_atom": -2.997, "static_dielectric_constant": 18.573, "refractive_index": 2.092, "tauc_gap_ev": 4.41, "bulk_modulus_gpa": 54.843, "shear_modulus_gpa": 34.463, "electronic_dielectric_constant": 4.188, "hse06_gap_between_levels_at_gamma_ev": 4.14, "failures": [], "structure_from_the_learned_potential": {"cubic_cell_side_angstrom": 11.32, "positions_angstrom": {"Nb": [[3.368, 11.127, 6.651], [3.083, 7.703, 0.825], [6.546, 10.25, 3.445]], "O": [[4.474, 1.703, 3.024], [3.996, 2.676, 8.72], [4.799, 7.127, 1.259], [2.049, 1.061, 1.704], [3.101, 10.207, 8.678], [2.392, 6.11, 0.224], [10.77, 9.407, 1.533], [0.105, 8.523, 4.235], [7.108, 2.966, 3.224], [6.722, 2.043, 8.209], [5.935, 10.772, 9.759], [0.915, 5.883, 9.209], [4.431, 4.184, 2.322], [7.892, 5.809, 10.148], [0.211, 7.56, 6.756], [9.261, 4.753, 2.282], [0.914, 10.162, 10.356], [10.722, 11.122, 5.235], [10.408, 1.42, 2.87], [9.051, 0.595, 9.564], [0.663, 3.667, 1.159], [1.661, 9.941, 6.339], [8.49, 6.443, 4.101], [8.147, 9.566, 2.563], [1.366, 4.992, 5.579], [9.685, 3.443, 4.514], [3.395, 0.268, 4.868], [7.593, 10.364, 0.115], [2.314, 9.524, 1.034], [0.12, 3.439, 9.739], [10.623, 9.979, 7.821], [7.525, 6.85, 6.991], [7.602, 10.755, 7.551], [6.935, 11.292, 4.842], [3.578, 3.414, 5.061], [6.563, 0.3, 2.017], [3.379, 8.515, 10.358], [9.557, 9.574, 10.327], [9.247, 8.836, 5.695], [10.67, 5.719, 0.082], [8.694, 7.381, 0.844], [6.131, 4.983, 4.236], [9.042, 3.168, 8.408], [6.164, 4.733, 8.32], [2.414, 3.657, 10.398], [2.35, 1.487, 7.113], [8.986, 3.481, 11.145], [4.24, 9.164, 6.727], [5.126, 4.526, 10.723], [10.855, 1.248, 0.076], [7.014, 5.241, 1.442], [7.466, 8.361, 9.179], [5.163, 7.24, 8.838], [5.078, 0.326, 6.971], [2.53, 0.979, 10.108], [5.985, 2.373, 5.548], [7.993, 4.471, 5.866], [4.661, 10.095, 2.986], [6.118, 2.044, 10.887], [2.055, 7.536, 2.454], [1.822, 3.908, 7.681], [2.632, 6.987, 7.58], [0.196, 1.224, 8.862], [1.716, 10.526, 3.399], [6.524, 8.581, 4.489], [1.082, 2.155, 4.342], [11.172, 2.615, 6.382], [10.471, 5.174, 7.164], [8.768, 1.668, 6.07], [4.216, 11.16, 0.555]], "Ta": [[5.243, 5.231, 1.092], [5.301, 3.313, 4.033], [0.934, 9.058, 2.687], [9.476, 3.69, 6.62], [5.613, 3.169, 9.289], [8.992, 9.164, 0.918], [6.945, 1.079, 6.575], [1.024, 4.924, 10.827], [7.92, 7.669, 5.327], [6.019, 0.313, 0.229], [11.261, 9.347, 6.022], [3.412, 0.221, 2.93], [8.887, 5.362, 0.553], [6.887, 6.46, 8.712], [8.091, 4.458, 3.838], [10.538, 1.587, 4.794], [7.68, 10.166, 9.313], [1.9, 3.164, 5.787], [0.949, 5.916, 7.255], [10.782, 10.85, 9.398], [0.395, 1.905, 1.581], [2.764, 10.516, 10.582], [9.835, 2.399, 9.909], [3.721, 8.298, 8.241], [1.913, 2.463, 8.998]]}}, "structure_relaxed_by_dft": {"cubic_cell_side_angstrom": 11.224, "positions_angstrom": {"Nb": [[3.283, 11.015, 6.525], [3.221, 7.701, 0.925], [6.42, 10.063, 3.469]], "O": [[4.37, 1.592, 2.945], [3.987, 2.717, 8.545], [4.922, 7.07, 1.354], [2.001, 1.041, 1.583], [2.98, 10.079, 8.59], [2.502, 6.145, 0.248], [10.7, 9.312, 1.543], [0.138, 8.384, 4.221], [7.018, 2.846, 3.195], [6.701, 2.023, 8.196], [5.855, 10.747, 9.779], [1.0, 5.846, 9.121], [4.358, 4.032, 2.176], [7.788, 5.787, 10.142], [0.114, 7.494, 6.777], [9.34, 4.648, 2.24], [0.931, 10.149, 10.411], [10.62, 10.995, 5.184], [10.115, 1.304, 2.787], [9.019, 0.586, 9.557], [0.796, 3.743, 1.202], [1.649, 9.816, 6.269], [8.402, 6.388, 3.97], [8.046, 9.424, 2.626], [1.286, 4.964, 5.436], [9.557, 3.449, 4.426], [3.485, 0.077, 4.75], [7.574, 10.371, 0.192], [2.414, 9.546, 1.152], [0.198, 3.449, 9.669], [10.539, 9.89, 7.78], [7.57, 6.809, 7.018], [7.544, 10.662, 7.531], [6.735, 11.118, 4.881], [3.436, 3.312, 4.872], [6.502, 0.283, 2.117], [3.456, 8.515, 10.358], [9.475, 9.454, 10.268], [9.136, 8.774, 5.588], [10.651, 5.735, 0.038], [8.608, 7.311, 0.901], [5.964, 4.924, 4.078], [9.044, 3.058, 8.29], [6.175, 4.685, 8.182], [2.498, 3.672, 10.263], [2.288, 1.476, 6.929], [8.883, 3.508, 11.01], [4.271, 9.08, 6.668], [5.181, 4.614, 10.61], [10.792, 1.441, 0.207], [7.069, 5.08, 1.599], [7.295, 8.322, 9.216], [5.052, 7.115, 8.767], [4.991, 0.332, 7.03], [2.626, 0.995, 9.921], [5.852, 2.364, 5.523], [7.852, 4.476, 5.729], [4.604, 9.812, 2.849], [6.107, 2.148, 10.87], [2.124, 7.493, 2.482], [1.777, 3.872, 7.51], [2.593, 6.939, 7.372], [0.238, 1.206, 8.831], [1.624, 10.534, 3.405], [6.384, 8.403, 4.535], [0.897, 2.231, 3.992], [11.037, 2.547, 6.202], [10.352, 5.1, 7.079], [8.606, 1.631, 5.92], [4.196, 11.161, 0.629]], "Ta": [[5.294, 5.169, 1.134], [5.196, 3.209, 3.944], [0.954, 8.99, 2.697], [9.328, 3.653, 6.494], [5.586, 3.196, 9.205], [8.914, 9.097, 0.973], [6.756, 1.034, 6.56], [1.135, 4.917, 10.783], [7.848, 7.536, 5.286], [6.017, 0.421, 0.322], [11.119, 9.233, 5.983], [3.354, 0.088, 2.723], [8.897, 5.336, 0.554], [6.812, 6.425, 8.688], [7.974, 4.42, 3.677], [10.242, 1.507, 4.67], [7.597, 10.118, 9.302], [1.742, 3.133, 5.594], [0.931, 5.848, 7.185], [10.704, 10.736, 9.367], [0.428, 2.017, 1.786], [2.785, 10.467, 10.513], [9.825, 2.395, 9.87], [3.659, 8.228, 8.141], [1.929, 2.475, 8.874]]}}, "run_times": ["melt and quench on the learned potential PET-MAD-S 1.6 (with VASP's single points, to correct its pressure), 6 runs (98 atoms): 4,353 to 10,570 s each on 4 vCPUs (AMD EPYC, Intel Xeon).", "r²SCAN+rVV10 relaxation in VASP, 6 runs (98 atoms): 532 to 1,570 s each on 16 vCPUs (AMD EPYC, Intel Xeon).", "r²SCAN response to a field in VASP, 4 runs (98 atoms): 1,392 to 4,024 s each on 16 vCPUs (AMD EPYC, Intel Xeon).", "r²SCAN+rVV10 force constants in VASP, 4 runs (98 atoms): 490 to 1,054 s each on 16 vCPUs (AMD EPYC, Intel Xeon).", "r²SCAN+rVV10 elastic constants in VASP, 6 runs (98 atoms): 915 to 1,708 s each on 16 vCPUs (AMD EPYC, Intel Xeon).", "HSE06 levels in VASP, 4 runs (98 atoms): 247 to 406 s each on 16 vCPUs (AMD EPYC, Intel Xeon).", "r²SCAN optical spectrum in VASP, 4 runs (98 atoms): 523 to 1,354 s each on 16 vCPUs (AMD EPYC, Intel Xeon)."]}